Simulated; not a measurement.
{"film": "Ru", "face": "Ru(0001)", "precursor": "Ru(C6H6)(tmm)", "co_reactants": ["H2O"], "abbreviations": {"tmm": "trimethylenemethane, C4H6", "C6H6": "benzene, C6H6"}, "about": "A calculated cycle of thermal atomic layer deposition (ALD), in growth on one face of the film itself, so it says nothing of nucleation on another material. Its values are calculated, and use a measurement only where they say so. The precursor and the process may never have been tried, and volatility wasn't calculated. * marks an adsorbed species, (g) a gas and (s) a solid. Formulas show which atoms are joined, and no multiple bonds.", "caveat": "In rev-vdW-DF2's tests of this slab with Cl, CO and an adatom, a finer k-mesh than the energies' moved an energy of adsorption by up to 0.01 eV (0.5%), a wider cell (where the site was the same) by 0.01 eV (0.6%), and more held layers by 0.07 eV (3.3%), where the percentages are of those energies' mean size.", "series": ["Thermal ALD on Ru(0001) with H2O, in which the metal's precursor changes", "Thermal ALD on Ru(0001) from Ru(C6H6)(tmm), in which the co-reactant changes", "Thermal ALD from Ru(C6H6)(tmm) and H2O, in which the film or its face changes"], "conditions": "Ru(C6H6)(tmm) at 10 Pa for 2 s, then H2O at 100 Pa for 10 s, each followed by 5 s in vacuum.", "method": {"slab": "The slab was cut from the crystal at rev-vdW-DF2's lattice (a = 2.711, c = 4.276 Å), and is 6.4 Å thick, with its lowest 50% of atoms held.", "dft": "Plane-wave PAW DFT in our DFT code. Each adsorbed fragment and each step was calculated alone on a slab about 11 to 14 Å wide. Learned potentials proposed poses and paths, and rev-vdW-DF2 gave the structures and the adsorbates' harmonic vibrations. r²SCAN+rVV10, optB88-vdW and RPBE are single points on those. optB88-vdW is close kin to rev-vdW-DF2, so their agreement shows little. RPBE has no dispersion, and can leave a molecule unbound on those structures, which acts as a false barrier to its landing, so its kinetics means little for bulky precursors.", "network": "The steps were listed by rule: the loss of each ligand, the scissions of small fragments, chosen transfers of H and of ligands, and the ways to volatile products. A step outside that list may be faster. A metal complex or silane that any of our cycles doses is taken only in the pose in which it lands, even where a step makes it on the face. Some have a form that is lower by 0.2 to about 2 eV, so such a step can be far too slow. A larger ligand breaks down only by the one or two routes that a rough search with the learned potential PET-MAD found easiest, and takes H in one order. That choice matters: for one Ru precursor, adding other cycles' carbon fragments cut the growth 7 to 600 times, and the precursor's own deposition thousands of times.", "rates": "Harmonic transition-state theory, on the adsorbates' own modes less a saddle's lowest, with those under 50 cm⁻¹ raised to that, and ideal gases with their full entropy. There's no tunnelling, and equivalent paths count once. Diffusion and a molecule's landing in its adsorbed state are assumed to have no barrier. An atom joins or leaves a solid, with no barrier, as a bare adatom. On a flat face a lone one usually lies well above the solid, so the last ligand may leave more easily at a real step or island. A metal atom can also do so with one of the face's O, as at a kink, and in a further run with one halogen. Either can give etching, which may or may not be real. Where DFT's layers of a compound film's own elements, or of Al or Zn, gather into islands, atoms also pass straight between those and the solids, which can speed etching as well as growth, though a step's values are a lone adatom's. Other atoms first have to leave theirs.", "simulation": "Our own mean-field rate equations, with 15 sites a nm² and nothing fitted to measurements, ran from the clean face for up to 100 cycles. Residues can go on building up for thousands, so even a growth that isn't marked as still changing may later fall, or stop. By-products never return, one with a metal, Si or B but no C or H leaves no faster than its vapour pressure in that functional allows (where it isn't also a reactant, and the calculated solids and 100 Pa of O2 can make it up; RPBE's is often many powers of ten above the others', and can give false etching), and the face keeps its structure. In a cycle, residues stay on top and block the face, and a solid that their chemical potentials favour is only noted. The precursor was also run by itself, on the steps that all its cycles on this face share, and once more with its metal's carbides, nitrides, oxides and phosphides free to grow and one atomic layer of the film within reach. Any carbon of its own can also become graphite, with no barrier, in a third such run, and in no other. In those three its own O, and its N except on a nitride, are crowded as its other fragments are. No other solid has a surface of its own, so the model can miss the growth of an oxide that ends a real window. The cycles ended sooner only where they repeated exactly, or were very slow to integrate. Any others are marked as still changing if their deposit varied by over 5% plus 0.005 atoms a nm² in the last 30, unless they swing. A swing's mean can depend on the time steps. Bare foreign adatoms that are under 1e-20 a site name no solid, unless the face also holds islands of them, or bare carbon chains.", "crowding": "A fragment's binding weakens as in DFT's layers of it, or of one with the same two or more atoms other than H, and steeply beyond the densest, which a small cell can make too sharp for a large ligand. Any other, and NH3, is raised by the layer's spreading pressure times its van der Waals footprint, and if it's volatile by at most its binding. Any attraction in DFT's layers is left out, unless single atoms gather into islands. A gas with a calculated vapour pressure counts as volatile above 1e-4 Pa, a sharp switch that can itself start or stop the growth. Only this cycle's own layers lend their curves, so another cycle on this face may crowd the same fragment differently. A molecule that may lie on top of the layer takes almost no room, so one that evaporates slowly can pile up past a layer. A metal complex's saddle is raised as its reactants are, and any other by the mean of its two sides. There are no hydrogen bonds between unlike species, so NH3 and H2O are hindered too much. In 5678 of our rev-vdW-DF2 calculations of a fragment or a saddle in a layer of another, made after this rule was chosen, the mean rise was 0.52 eV, and 0.80 eV by this rule, whose mean error was 0.50 eV (77% of the rises' mean size). 40% of those layers were of O, CO, Cl or F, and 75% on pure metals. A full layer can jam, since a step's products need their whole size in it, which can give a false lack of growth. Growth can be very sensitive to those sizes: making one residue 7% smaller cut one cycle's a hundredfold, and giving fragments that differ only in H their own sizes, in place of one, moved some onsets by over 200 K, in several functionals alike. The model also assumes that H crowds only H, that bare metal atoms crowd only each other, that a co-reactant's own O, N, halogen, Si, B, Al or Zn species crowd only each other (but for O beside a halide or oxide precursor), and that all the rest crowd each other. In DFT's layers those groups do crowd each other. The assumption stands in for a real layer's defects and for reactions on top of it, so the groups' amounts can add up to more than a real face holds. One further run has a single group. Where a layer was calculated in two cells, and its lone fragment binds more strongly in the wider one than in the narrower, that gain is left out, as is any smaller repulsion."}, "checks_against_measurements": ["This model missed our pass mark against published processes (70% of each outcome right, and temperatures within 50 K, better than guessing their median and 75% in order). So did an earlier version, whose cases guided its changes. It ran at its own doses, on flat faces, and is fitted to no case, but wasn't built blind to any. Growth counted, self-limited or not, at any temperature that the paper tried, unless one foreign solid stayed favoured. The figures are rev-vdW-DF2's. Its new cases are too few for a pass. Of 6 processes that grew the metal, it grew it in 3, but all of those are just old cases with one more dose. In 6 that grew an oxide or a nitride, it grew no metal, but nothing else either. For 7 precursors, its temperatures of decomposition were a mean 219 K from the published ones (42% of the absolute temperature; +162 K with its sign), or 120 K (23%; +40 K) if their carbon can become graphite, against 85 K for guessing their median. Many of the published ones are only upper bounds, and one is disputed. On the old cases, which are no test of the changes, it grew the metal in 19 of the 24 that did (RPBE in 4, and rev-vdW-DF2 in 2 if every adsorbate crowds every other), and wrongly in 3 of the 11 that didn't. It was off by 78 K (16%; +58 K) in 18 lowest reported temperatures of growth, against 47 K for guessing, and by 267 K (50%; +255 K) in 8 of decomposition, or 126 K (24%; +37 K) with graphite, against 86 K. Temperatures outside 50 to 650 °C count as those ends, and without graphite 9 of the 15 precursors didn't decompose below 650 °C. Most of the processes that grew the metal burn the ligands of Ru, Rh or Ir, and none confirms the model's growth from a chloride, or of a silicide or an aluminide.", "Against the tabulated enthalpies of 26 whole reactions of 12 precursors (halides, carbonyls and RuO₄), for each molecule of precursor, the mean absolute error was 1.57 eV (47% of the mean size) in rev-vdW-DF2, 1.59 (47%) in r²SCAN+rVV10, 1.94 (57%) in optB88-vdW and 1.76 (52%) in RPBE. Every one was too far uphill in every method, so the methods' spread doesn't show this error. VASP repeated three of them in all but RPBE, and was a further 0.05 to 0.36 eV uphill (2% to 13% of the error). In rev-vdW-DF2, 93 differences between them of over 0.3 eV (5.1 on average) were 15% off, and 95% had the right sign. So rev-vdW-DF2 missed our pass mark (0.5 eV and 15%). For 3 that burn two precursors' ligands, the mean absolute error was 5.53 eV (8.9% of the mean size) in rev-vdW-DF2, 4.46 (7.1%) in r²SCAN+rVV10, 5.67 (9.1%) in optB88-vdW and 4.88 (7.8%) in RPBE. So rev-vdW-DF2 missed our pass mark (the same).", "Against 15 barriers of small molecules on Ru, Rh, Ir and NiAl, derived from measurements (three are those of functionals that match molecular beams, one of them RPBE), the mean absolute error was 0.41 eV (46% of the mean size) in rev-vdW-DF2, 0.50 (55%) in r²SCAN+rVV10, 0.35 (39%) in optB88-vdW and 0.16 (18%) in RPBE. On average rev-vdW-DF2 put the 7 from the gas 0.56 eV (77%) too low, the 5 splittings on the surface 0.29 eV (31%) too low and the 3 recombinations 0.28 eV (22%) too high. In rev-vdW-DF2, 29 differences between them of over 0.2 eV (0.87 on average) were 58% off, and 86% had the right sign. So rev-vdW-DF2 missed our pass mark (0.2 eV and 25%, with differences under 50% off and 85% right in sign). RPBE met it. Trends between faces are barely tested. No measured case had a halogen, a precursor or a large ligand, or was on Mo or a silicide.", "Against 9 binding energies of H, O and small molecules on Ru, Rh and Ir, derived from measurements, the mean absolute error was 0.33 eV (29% of the mean size) in rev-vdW-DF2, 0.49 (43%) in r²SCAN+rVV10, 0.33 (29%) in optB88-vdW and 0.29 (25%) in RPBE. In rev-vdW-DF2, all of them were too strong. RPBE's error is mostly that of NH₃ and two alkanes, which it binds too weakly or not at all. In rev-vdW-DF2, 7 differences between them of over 0.2 eV (0.61 on average) were 25% off, and 100% had the right sign. So rev-vdW-DF2 missed our pass mark (0.2 eV and 25%, with differences under 50% off and 85% right in sign). Trends between faces are barely tested. No measured case had a halogen, a precursor or a large ligand, or was on Mo or a compound."], "this_network": {"fragments": 82, "steps": {"with a saddle": 106, "with no saddle on their lowest proposed path": 2, "with an estimated top": 2}, "layers": 12}, "how_steps_are_given": "Each functional's list is the reaction energy and the barrier (electronic, in eV), and log10 of the rate constant per second at 200, 300 and 400 °C. All are for the bare face, and count from reactants that lie apart, so crowding changes them. A rate is the constant times each reactant's coverage, and a landing's is for one site at its dose's pressure. The bonds and the prefactor are rev-vdW-DF2's, and the prefactor goes with the electronic barrier at 300 °C. The lists of fastest steps rank only scissions, chosen transfers and desorption, and not additions or most other reverse steps, which may be faster.", "cycle": {"simulation": "rev-vdW-DF2's at 350 °C", "outcome": "self-limited growth", "its last cycle's balance for each Ru atom, to two figures, without traces but with side reactions, which an endless supply of gas can make huge": "Ru(C6H6)(tmm)(g) + 10 H2O(g) → Ru(s) + 0.76 C6H6(g) + 4.6 CO2(g) + 0.87 CO(g) + 14 H2(g)", "route": "One closed route along that cycle's net flows, for one unit of Ru. Others run beside it, so its net reaction needn't be the balance.", "net": {"reaction": "Ru(C6H6)(tmm)(g) + 8 H2O(g) → Ru(s) + C6H6(g) + 4 CO2(g) + 11 H2(g)", "electronic energy, and free energy at 200, 300 and 400 °C with each gas at 1 bar, in eV": {"rev-vdW-DF2": [2.04, -3.51, -4.27, -5.06], "r²SCAN+rVV10": [2.94, -2.61, -3.37, -4.15], "optB88-vdW": [1.56, -4.0, -4.75, -5.54], "RPBE": [1.68, -3.88, -4.63, -5.42]}, "agreement": "The functionals agree on the sign at 300 °C, where they differ by up to 1.38 eV, or 32% of its mean size.", "by_other_methods": {"about": "Enthalpy at 298 K, partly from measurement. The gases and the solid's free atoms are in each method, in Gaussians, with rev-vdW-DF2's vibrations. The atoms condense by their elements' measured enthalpies of sublimation (CRC Handbook, 2000), and a compound forms from its elements in rev-vdW-DF2. It has no spin–orbit coupling, whose lowering of a heavy atom would put deposition further downhill. No rate or simulation uses it. Against the tabulated enthalpies of 12 reductions of gaseous halides and oxides by H₂, the mean absolute error was 0.46 eV (20% of the mean size) in ωB97M-V, 0.55 (23%) in ωB97M(2) and 0.35 (15%) in CCSD(T). So ωB97M-V missed our pass mark (0.5 eV and 15%). On the 26 reactions by which the slabs' methods were checked, the mean absolute error was 0.72 eV (21% of the mean size) in ωB97M-V, 0.85 (25%) in ωB97M(2) and 0.32 (9.4%) in CCSD(T). On the 3 that burn ligands, the mean absolute error was 1.68 eV (2.7% of the mean size) in ωB97M-V, 1.68 (2.7%) in ωB97M(2) and 0.32 (2.1%) in CCSD(T) (on the 1 that gave a value). No scored case had Rh or Ir.", "enthalpy_at_25_°C_eV": {"CCSD(T)": 1.93, "ωB97M-V": 1.29, "ωB97M(2)": 1.95}}}, "doses": [{"dose": "Ru(C6H6)(tmm)", "sum": "Ru(C6H6)(tmm)(g) + 2 O* → Ru(s) + C6H6(g) + CO2(g) + CCHC* + 5/2 H2(g)", "steps": [{"step": "Ru(C6H6)(tmm)(g) → Ru(C6H6)(tmm)*", "rev-vdW-DF2": [-1.74, 0.0, 3.7, 3.7, 3.6], "r²SCAN+rVV10": [-2.09, 0.0, 3.7, 3.7, 3.6], "optB88-vdW": [-1.64, 0.0, 3.7, 3.7, 3.6], "RPBE": [0.19, 0.19, -2.0, -1.5, -1.1]}, {"step": "Ru(C6H6)(tmm)* → Ru(CH2C(CH)CH2)(C6H6)* + H*", "rev-vdW-DF2": [-2.59, 0.62, 7.4, 8.3, 8.9], "r²SCAN+rVV10": [-2.74, 0.66, 7.0, 7.9, 8.6], "optB88-vdW": [-2.54, 0.66, 7.0, 7.9, 8.6], "RPBE": [-2.11, 0.4, 9.7, 10.2, 10.5], "bonds_at_the_saddle": "C–H 1.51 Å", "log10_prefactor": 13.7}, {"step": "Ru(CH2C(CH)CH2)(C6H6)* → Ru(C6H6)* + CH2C(CH)CH2*", "rev-vdW-DF2": [0.04, 0.33, 9.6, 10.2, 10.6], "r²SCAN+rVV10": [-0.04, 0.32, 9.6, 10.2, 10.6], "optB88-vdW": [0.05, 0.33, 9.6, 10.2, 10.6], "RPBE": [-0.12, 0.29, 10.0, 10.5, 10.9], "bonds_at_the_saddle": "Ru–C 2.75 Å", "log10_prefactor": 13.1}, {"step": "Ru(C6H6)* → Ru* + C6H6*", "note": "Its top is the highest of several saddles.", "rev-vdW-DF2": [-0.42, 0.63, 5.4, 6.4, 7.1], "r²SCAN+rVV10": [-0.5, 0.64, 5.3, 6.4, 7.1], "optB88-vdW": [-0.25, 0.75, 4.1, 5.3, 6.2], "RPBE": [0.34, 1.38, -2.7, -0.2, 1.5], "bonds_at_the_saddle": "Ru–C 2.63 Å", "log10_prefactor": 11.9}, {"step": "C6H6* → C6H6(g)", "rev-vdW-DF2": [2.45, 2.45, -9.6, -5.1, -1.9], "r²SCAN+rVV10": [2.83, 2.83, -13.7, -8.5, -4.8], "optB88-vdW": [2.2, 2.2, -7.0, -2.9, -0.1], "RPBE": [0.64, 0.64, 9.6, 10.8, 11.6], "log10_prefactor": 16.4}, {"step": "CH2C(CH)CH2* → CH2C(C)CH2* + H*", "rev-vdW-DF2": [-0.33, 0.27, 11.1, 11.5, 11.8], "r²SCAN+rVV10": [-0.38, 0.26, 11.2, 11.6, 11.8], "optB88-vdW": [-0.29, 0.3, 10.7, 11.2, 11.5], "RPBE": [-0.29, 0.3, 10.7, 11.2, 11.5], "bonds_at_the_saddle": "C–H 1.59 Å", "log10_prefactor": 13.8}, {"step": "CH2C(C)CH2* → CH2C(C)CH* + H*", "rev-vdW-DF2": [0.1, 0.64, 7.6, 8.6, 9.3], "r²SCAN+rVV10": [0.06, 0.63, 7.7, 8.7, 9.4], "optB88-vdW": [0.21, 0.74, 6.5, 7.7, 8.5], "RPBE": [0.19, 0.72, 6.8, 7.9, 8.7], "bonds_at_the_saddle": "C–H 1.65 Å", "log10_prefactor": 14.2}, {"step": "CH2C(C)CH* → CH2C(C)C* + H*", "rev-vdW-DF2": [0.2, 0.74, 6.7, 7.8, 8.6], "r²SCAN+rVV10": [0.14, 0.72, 6.9, 8.0, 8.8], "optB88-vdW": [0.31, 0.85, 5.5, 6.8, 7.8], "RPBE": [0.33, 0.88, 5.2, 6.6, 7.6], "bonds_at_the_saddle": "C–H 1.65 Å", "log10_prefactor": 14.3}, {"step": "CH2C(C)C* → CH2CC* + C*", "rev-vdW-DF2": [-0.64, 0.5, 8.3, 9.3, 9.9], "r²SCAN+rVV10": [-0.77, 0.55, 7.8, 8.8, 9.5], "optB88-vdW": [-0.68, 0.42, 9.2, 10.0, 10.5], "RPBE": [-0.7, 0.29, 10.6, 11.1, 11.5], "bonds_at_the_saddle": "C–C 1.89 Å", "log10_prefactor": 13.7}, {"step": "CH2CC* → CH2C* + C*", "rev-vdW-DF2": [-0.57, 1.02, 2.2, 4.1, 5.4], "r²SCAN+rVV10": [-0.69, 1.01, 2.3, 4.1, 5.4], "optB88-vdW": [-0.57, 1.03, 2.1, 4.0, 5.3], "RPBE": [-0.53, 1.03, 2.1, 4.0, 5.3], "bonds_at_the_saddle": "C–C 2.02 Å", "log10_prefactor": 13.1}, {"step": "CH2C* → CHC* + H*", "rev-vdW-DF2": [-0.1, 0.81, 6.2, 7.5, 8.4], "r²SCAN+rVV10": [-0.18, 0.77, 6.6, 7.8, 8.7], "optB88-vdW": [0.03, 0.94, 4.8, 6.3, 7.4], "RPBE": [0.05, 0.93, 4.9, 6.4, 7.4], "bonds_at_the_saddle": "C–H 1.48 Å", "log10_prefactor": 14.6}, {"step": "CHC* + C* → CCHC*", "rev-vdW-DF2": [0.33, 1.23, 0.0, 2.3, 3.9], "r²SCAN+rVV10": [0.47, 1.34, -1.1, 1.4, 3.1], "optB88-vdW": [0.3, 1.25, -0.1, 2.2, 3.8], "RPBE": [0.27, 1.23, 0.1, 2.3, 3.9], "bonds_at_the_saddle": "C–C 1.90 Å", "log10_prefactor": 13.1}, {"step": "C* + O* → CO*", "rev-vdW-DF2": [0.25, 2.28, -10.4, -6.1, -3.2], "r²SCAN+rVV10": [0.44, 2.51, -12.7, -8.1, -4.8], "optB88-vdW": [0.18, 2.3, -10.6, -6.3, -3.3], "RPBE": [-0.21, 2.21, -9.6, -5.5, -2.6], "bonds_at_the_saddle": "C–O 1.77 Å", "log10_prefactor": 13.9}, {"step": "CO* + O* → CO2*", "rev-vdW-DF2": [1.39, 1.67, -4.9, -1.8, 0.4], "r²SCAN+rVV10": [1.45, 1.85, -6.7, -3.3, -0.9], "optB88-vdW": [1.46, 1.68, -5.0, -1.9, 0.3], "RPBE": [1.5, 1.68, -4.9, -1.8, 0.3], "bonds_at_the_saddle": "O–C 1.69 Å", "log10_prefactor": 12.9}, {"step": "CO2* → CO2(g)", "rev-vdW-DF2": [0.5, 0.5, 10.9, 11.8, 12.4], "r²SCAN+rVV10": [0.74, 0.74, 8.3, 9.7, 10.6], "optB88-vdW": [0.45, 0.45, 11.4, 12.2, 12.8], "RPBE": [-0.37, 0.0, 13.0, 13.1, 13.1], "log10_prefactor": 16.2}, {"step": "2 H* → H2*, with no saddle by assumption", "times": "5/2", "note": "Many starts of H2* fell apart as they relaxed on the learned potential PET-MAD, so the simulation lets it split and rejoin with no saddle, beside any path that has one. DFT didn't test that.", "reaction_energy_eV": {"rev-vdW-DF2": 0.71, "r²SCAN+rVV10": 0.77, "optB88-vdW": 0.67, "RPBE": 0.66}}, {"step": "H2* → H2(g)", "times": "5/2", "rev-vdW-DF2": [0.52, 0.52, 9.1, 9.9, 10.5], "r²SCAN+rVV10": [0.69, 0.69, 7.3, 8.5, 9.3], "optB88-vdW": [0.44, 0.44, 9.9, 10.6, 11.1], "RPBE": [0.28, 0.28, 11.6, 12.0, 12.3], "log10_prefactor": 14.5}, {"step": "Ru* → Ru(s)", "reaction_energy_eV": {"rev-vdW-DF2": -1.34, "r²SCAN+rVV10": -1.37, "optB88-vdW": -1.26, "RPBE": -1.24}}]}, {"dose": "H2O", "sum": "CCHC* + 8 H2O(g) → 3 CO2(g) + 17/2 H2(g) + 2 O*", "steps": [{"step": "CCHC* → CHC* + C*", "rev-vdW-DF2": [-0.33, 0.91, 4.3, 5.9, 7.1], "r²SCAN+rVV10": [-0.47, 0.86, 4.7, 6.3, 7.4], "optB88-vdW": [-0.3, 0.95, 3.9, 5.6, 6.8], "RPBE": [-0.27, 0.96, 3.7, 5.5, 6.7], "bonds_at_the_saddle": "C–C 1.90 Å", "log10_prefactor": 13.9}, {"step": "H2O(g) → H2O*", "times": "8", "rev-vdW-DF2": [-0.61, 0.0, 5.3, 5.2, 5.2], "r²SCAN+rVV10": [-0.74, 0.0, 5.3, 5.2, 5.2], "optB88-vdW": [-0.61, 0.0, 5.3, 5.2, 5.2], "RPBE": [-0.17, 0.0, 4.6, 4.5, 4.5]}, {"step": "CHC* → CH* + C*", "rev-vdW-DF2": [-0.3, 1.04, 2.1, 3.9, 5.3], "r²SCAN+rVV10": [-0.41, 1.07, 1.8, 3.7, 5.1], "optB88-vdW": [-0.32, 1.03, 2.2, 4.0, 5.4], "RPBE": [-0.26, 1.05, 2.0, 3.9, 5.2], "bonds_at_the_saddle": "C–C 2.12 Å", "log10_prefactor": 13.1}, {"step": "CH* → C* + H*", "rev-vdW-DF2": [0.05, 0.84, 5.2, 6.6, 7.6], "r²SCAN+rVV10": [-0.04, 0.82, 5.4, 6.8, 7.8], "optB88-vdW": [0.11, 0.9, 4.6, 6.1, 7.2], "RPBE": [0.12, 0.9, 4.7, 6.2, 7.2], "bonds_at_the_saddle": "C–H 1.62 Å", "log10_prefactor": 14.1}, {"step": "2 H* → H2*, with no saddle by assumption", "times": "17/2", "values": "as above"}, {"step": "H2* → H2(g)", "times": "17/2", "values": "as above"}, {"step": "CO2* → CO2(g)", "times": "3", "values": "as above"}, {"step": "H2O* + O* → 2 OH*", "times": "8", "rev-vdW-DF2": [0.2, 0.53, 7.3, 8.0, 8.6], "r²SCAN+rVV10": [0.18, 0.61, 6.5, 7.4, 8.0], "optB88-vdW": [0.21, 0.54, 7.2, 8.0, 8.6], "RPBE": [0.39, 0.57, 6.9, 7.7, 8.3], "bonds_at_the_saddle": "O–H 1.30 Å, H–O 1.16 Å", "log10_prefactor": 12.7}, {"step": "OH* → H* + O*", "times": "16", "rev-vdW-DF2": [-0.73, 0.91, 4.6, 6.1, 7.1], "r²SCAN+rVV10": [-0.81, 0.96, 4.0, 5.6, 6.7], "optB88-vdW": [-0.7, 0.94, 4.3, 5.8, 6.8], "RPBE": [-0.67, 0.95, 4.2, 5.7, 6.8], "bonds_at_the_saddle": "O–H 1.33 Å", "log10_prefactor": 14.1}, {"step": "C* + O* → CO*", "times": "3", "values": "as above"}, {"step": "CO* + O* → CO2*", "times": "3", "values": "as above"}]}]}, "competing_reactions": {"fastest_steps_of_each_reactant_and_ligand": {"Ru(C6H6)(tmm)*": [{"step": "Ru(C6H6)(tmm)* → Ru(CH2C(CH)CH2)(C6H6)* + H*", "values": "as above"}, {"step": "Ru(C6H6)(tmm)* → Ru(cyclo[CCHCHCHCHCH])(tmm)* + H*", "rev-vdW-DF2": [-3.18, 0.7, 6.6, 7.6, 8.3], "r²SCAN+rVV10": [-3.56, 0.69, 6.6, 7.7, 8.4], "optB88-vdW": [-2.86, 0.78, 5.7, 6.9, 7.7], "RPBE": [-1.95, 0.75, 6.0, 7.2, 8.0], "bonds_at_the_saddle": "C–H 1.60 Å", "log10_prefactor": 13.7}, {"step": "Ru(C6H6)(tmm)* → Ru(tmm)* + C6H6*", "note": "Its top isn't a converged saddle, but is held where a learned potential's was.", "rev-vdW-DF2": [-2.85, -0.3, 1.8, 3.3], "r²SCAN+rVV10": [-3.17, 1.17, 0.1, 2.2, 3.6], "optB88-vdW": [-2.63, 1.16, 0.2, 2.2, 3.6], "RPBE": [-1.77, 1.18, 0.0, 2.0, 3.5], "log10_prefactor": 12.4}, {"step": "Ru(C6H6)(tmm)* → Ru(C6H6)(tmm)(g)", "rev-vdW-DF2": [1.74, 1.74, -1.8, 1.4, 3.5], "r²SCAN+rVV10": [2.09, 2.09, -5.6, -1.8, 0.9], "optB88-vdW": [1.64, 1.64, -0.8, 2.2, 4.3], "RPBE": [-0.19, 0.0, 13.0, 13.1, 13.1], "log10_prefactor": 16.6}], "H2O*": [{"step": "H2O* → H2O(g)", "rev-vdW-DF2": [0.61, 0.61, 9.0, 9.9, 10.6], "r²SCAN+rVV10": [0.74, 0.74, 7.6, 8.8, 9.6], "optB88-vdW": [0.61, 0.61, 9.0, 10.0, 10.6], "RPBE": [0.17, 0.17, 13.0, 13.1, 13.1], "log10_prefactor": 15.3}, {"step": "H2O* + O* → 2 OH*", "values": "as above"}, {"step": "H2O* → OH* + H*", "rev-vdW-DF2": [-0.53, 0.81, 5.6, 6.7, 7.6], "r²SCAN+rVV10": [-0.62, 0.87, 4.9, 6.2, 7.1], "optB88-vdW": [-0.49, 0.84, 5.3, 6.5, 7.3], "RPBE": [-0.28, 0.89, 4.7, 6.0, 6.9], "bonds_at_the_saddle": "O–H 1.45 Å", "log10_prefactor": 13.8}], "tmm*": [{"step": "tmm* → CH2C(CH)CH2* + H*", "rev-vdW-DF2": [0.2, 0.77, 6.4, 7.6, 8.4], "r²SCAN+rVV10": [0.14, 0.75, 6.6, 7.7, 8.5], "optB88-vdW": [0.34, 0.91, 5.0, 6.4, 7.4], "RPBE": [0.33, 0.88, 5.2, 6.6, 7.6], "bonds_at_the_saddle": "C–H 1.60 Å", "log10_prefactor": 14.4}], "C6H6*": [{"step": "C6H6* → cyclo[CCHCHCHCHCH]* + H*", "rev-vdW-DF2": [0.28, 0.84, 5.3, 6.6, 7.6], "r²SCAN+rVV10": [0.26, 0.86, 5.0, 6.4, 7.4], "optB88-vdW": [0.35, 0.9, 4.6, 6.1, 7.1], "RPBE": [0.34, 0.89, 4.7, 6.2, 7.2], "bonds_at_the_saddle": "C–H 1.66 Å", "log10_prefactor": 14.0}, {"step": "C6H6* → C6H6(g)", "values": "as above"}]}, "the_precursor_alone": {"about": "One dose and purge of the precursor on the clean face at 400 °C, in rev-vdW-DF2's simulation.", "gases_given_off_less_taken_up_per_nm2": {"H2(g)": 7.4, "Ru(C6H6)(tmm)(g)": -2.1, "C6H6(g)": 0.92}, "left_on_each_nm2": {"CCHC*": 5.3}, "one_of_its_routes": "Ru(C6H6)(tmm)(g) → Ru(s) + C6H6(g) + 4/3 CCHC* + 7/3 H2(g)", "steps": [{"step": "Ru(C6H6)(tmm)(g) → Ru(C6H6)(tmm)*", "values": "as above"}, {"step": "Ru(C6H6)(tmm)* → Ru(CH2C(CH)CH2)(C6H6)* + H*", "values": "as above"}, {"step": "Ru(CH2C(CH)CH2)(C6H6)* → Ru(C6H6)* + CH2C(CH)CH2*", "values": "as above"}, {"step": "Ru(C6H6)* → Ru* + C6H6*", "values": "as above"}, {"step": "C6H6* → C6H6(g)", "values": "as above"}, {"step": "CH2C(CH)CH2* → CH2C(C)CH2* + H*", "values": "as above"}, {"step": "CH2C(C)CH2* → CH2C(C)CH* + H*", "values": "as above"}, {"step": "CH2C(C)CH* → CH2CC* + CH*", "times": "1/3", "rev-vdW-DF2": [-0.5, 0.8, 5.6, 7.0, 8.0], "r²SCAN+rVV10": [-0.6, 0.85, 5.0, 6.5, 7.6], "optB88-vdW": [-0.48, 0.77, 5.9, 7.2, 8.2], "RPBE": [-0.49, 0.66, 7.0, 8.2, 9.0], "bonds_at_the_saddle": "C–C 1.87 Å", "log10_prefactor": 14.0}, {"step": "CH2C(C)CH* → CH2C(C)C* + H*", "times": "2/3", "values": "as above"}, {"step": "CH2C(C)C* → CH2CC* + C*", "times": "2/3", "values": "as above"}, {"step": "CH2CC* → CH2C* + C*", "values": "as above"}, {"step": "CH2C* → CHC* + H*", "values": "as above"}, {"step": "CH* + C* → CHC*", "times": "1/3", "rev-vdW-DF2": [0.3, 1.35, -1.4, 1.1, 2.9], "r²SCAN+rVV10": [0.41, 1.48, -2.8, 0.0, 1.9], "optB88-vdW": [0.32, 1.36, -1.5, 1.1, 2.8], "RPBE": [0.26, 1.31, -0.9, 1.5, 3.2], "bonds_at_the_saddle": "C–C 2.12 Å", "log10_prefactor": 13.0}, {"step": "CHC* + C* → CCHC*", "times": "4/3", "values": "as above"}, {"step": "2 H* → H2*, with no saddle by assumption", "times": "7/3", "values": "as above"}, {"step": "H2* → H2(g)", "times": "7/3", "values": "as above"}, {"step": "Ru* → Ru(s)", "values": "as above"}]}, "by_thermodynamics": {"about": "Each reactant's most favourable overall reaction by itself or with the film, whatever its rate, among the calculated solids and this network's gases, by rev-vdW-DF2's free energy at 300 °C.", "Ru(C6H6)(tmm)": {"reaction": "Ru(C6H6)(tmm)(g) → Ru(s) + 7 C(s) + 3 CH4(g)", "electronic energy, and free energy at 200, 300 and 400 °C with each gas at 1 bar, in eV": {"rev-vdW-DF2": [-5.36, -6.56, -6.78, -6.99], "r²SCAN+rVV10": [-5.51, -6.7, -6.93, -7.14], "optB88-vdW": [-5.46, -6.66, -6.89, -7.1], "RPBE": [-4.43, -5.63, -5.85, -6.06]}, "agreement": "The functionals agree on the sign at 300 °C, where they differ by up to 1.08 eV, or 16% of its mean size."}, "H2O": "none"}, "decomposition_in_the_gas": {"method": "Single points in Gaussian bases in our DFT code, on PBE0-D3(BJ) structures, for the single steps that a search with the learned potential OrbMol-v2 found likeliest. Saddles have transition-state theory's rates, and bonds that break without one a ceiling, from rejoining at every collision. The rates are for 10 Pa of the vapour in 100 Pa of N2, and are forward ones alone, so less is lost where the products rejoin. Surfaces, chains and routes of several steps aren't counted, and can be far faster. Against 5 measured rates of silanes' and aluminium alkyls' eliminations at high pressure, the rates were off by a mean factor of 18.1 in ωB97M-V, 19.8 in PBE0-D3(BJ) and 86.0 in r²SCAN-D4. As free-energy barriers, in ωB97M-V, 8 differences between them of over 0.2 eV (0.68 on average) were 29% off, and 100% had the right sign. So ωB97M-V missed our pass mark (tenfold, with differences under 50% off and 85% right in sign). No transition metal's rate was checked, nor the slowing at low pressure. These rates aren't in the simulation.", "Ru(C6H6)(tmm)": {"fastest_at_400_°C": "Ru(C6H6)(tmm) → Ru(tmm) + C6H6", "doubts": ["Some of these results are doubtful; see the notes after them."], "log10 of a ceiling on the calculated channels' forward rate per second at 200, 300 and 400 °C": {"ωB97M-V": [-11.8, -6.5, -2.8], "PBE0-D3(BJ)": [-12.4, -7.0, -3.2], "r²SCAN-D4": [-13.9, -8.2, -4.2], "ωB97M(2)": [-18.7, -12.2, -7.6], "CCSD(T)": [-16.1, -10.0, -5.8]}, "notes_on_the_results": {"doubts": ["ωB97M-V's energy of Ru(C6H6)(tmm) → Ru(tmm) + C6H6 is 39 kJ/mol below CCSD(T)'s 324 (both electronic), so the main value is unsure.", "The energy of Ru(C6H6)(tmm) → Ru(tmm) + C6H6 by ωB97M(2) lies 44 kJ/mol outside the other functionals' 285 to 304 (all electronic). Either side may be wrong."]}}, "H2O": {"fastest_at_400_°C": "H2O → OH + H", "log10 of a ceiling on the calculated channels' forward rate per second at 200, 300 and 400 °C": {"ωB97M-V": [-45.4, -36.0, -29.4], "PBE0-D3(BJ)": [-44.1, -35.0, -28.5], "r²SCAN-D4": [-44.1, -34.9, -28.5], "ωB97M(2)": [-45.7, -36.3, -29.6], "CCSD(T)": [-45.7, -36.3, -29.6]}}}}, "simulated_growth": {"about": "Simulated every 25 °C. Growth is the metal's atoms a nm² in the last cycle, and counts from 0.15. It's unlimited, as in chemical vapour deposition, if it's over 30 or if a dose of the precursor by itself still deposits over a quarter as much after 200 to 1,900 s of it, on the shared steps, which lack any traps or routes that this cycle's add. That deposit may then still be changing, by tenfold or more. What one reactant deposits otherwise is named at about that share, and etching is a net loss of the metal. Such rates assume an endless supply of gas. Self-limited growth needn't be saturated, since the cycle may clear the residues that stop a reactant by itself. A window is where growth is self-limited, the metal's share of the deposit is within 9 at.% of the film's, the precursor doesn't go on depositing with its residues, and no foreign solid is named. One is named only if it's favoured at the end of every dose (in unlimited growth, of the precursor's), among the elements and the incomplete set of compounds, nearly all binary, that were calculated. The face also has to hold over one atom a nm² of each of its foreign elements, even if only in whole ligands, so a solid may be favoured within a window too. Of several, the one that gains most for each of its atoms is named, though another may be more stable. All four functionals put every checked deposition from a halide, a carbonyl or RuO4 too far uphill, by about half of its enthalpy's mean size, so a lack of growth, or etching, may be false even where they agree.", "doubt": "The precursor's carbon has no sink in the model's main runs, so any that stays shuts the face, and limits the growth by assumption. A lack of deposition by the precursor alone, or a window's upper end, is therefore no sign that it's stable. In the other limit, if its carbon can also become graphite with no barrier, which may be too easy, the precursor alone first goes on depositing at 275 °C in rev-vdW-DF2. Only bare C atoms and chains become graphite, so any other fragments can jam the face, and delay that by over 100 K. Whether rev-vdW-DF2 has a window rests on which adsorbates are assumed to crowd each other.", "rev-vdW-DF2": {"outcomes": {"50 to 225 °C": "no growth of Ru, with solid C favoured", "250 to 275 °C": "self-limited growth, with solid C favoured", "300 to 650 °C": "self-limited growth"}, "°C": [100, 150, 200, 250, 300, 350, 400], "Ru in a cycle": [0, 0, 0, 0.18, 3.5, 3.4, 3.2], "Ru from the precursor alone, with no sink for its carbon": [0, 0, 0, 0, 0, 0, 0], "Ru from the precursor alone, if its residues can form solids, and its carbon graphite, with no barrier": [0, 0, 0.0085, 0, 5.3, 26, 970], "C left in broken ligands by its first dose": [14, 14, 14, 15, 15, 16, 16], "at_225_°C_where_the_cycles_give_no_growth": {"left_on_each_nm2": {"O*": 14, "CCHC*": 3.2, "CH2CC*": 1.8}, "most_limiting_step": "OH* + C* → COH*, in the dose and purge of H2O. Its barrier on the bare face is 1.41 eV. Made ten times faster both ways, it raises the growth a few cycles later from 0.0077 to 0.3, the most of 29 tried that pile up no residue. Over the last 20 of 200 more cycles the mean growth is 0.3 with that haste, and 0.0075 without."}}, "r²SCAN+rVV10": {"outcomes": {"50 to 250 °C": "no growth of Ru, with solid C favoured", "275 to 300 °C": "self-limited growth, with solid C favoured", "325 to 650 °C": "self-limited growth"}, "°C": [100, 150, 200, 250, 300, 350, 400], "Ru in a cycle": [0, 0, 0, 0.0051, 1.7, 3.7, 3.9], "Ru from the precursor alone, with no sink for its carbon": [0, 0, 0, 0, 0, 0, 0], "Ru from the precursor alone, if its residues can form solids, and its carbon graphite, with no barrier": [0, 0, 0, 2.9, 4.7, 5.8, 29], "C left in broken ligands by its first dose": [13, 12, 12, 14, 15, 15, 16], "at_250_°C_where_the_cycles_give_no_growth": {"left_on_each_nm2": {"O*": 14, "CCHC*": 4.0, "CH2CC*": 0.95, "CCHCHC*": 0.14}, "most_limiting_step": "OH* + C* → COH*, in the dose and purge of H2O. Its barrier on the bare face is 1.58 eV. Made ten times faster both ways, it raises the growth a few cycles later from 0.0051 to 1.3, the most of 28 tried that pile up no residue. Over the last 20 of 200 more cycles the mean growth is 1.3 with that haste, and 0.0047 without."}}, "optB88-vdW": {"outcomes": {"50 to 250 °C": "no growth of Ru, with solid C favoured", "275 °C": "self-limited growth, with solid C favoured", "300 to 650 °C": "self-limited growth"}, "°C": [100, 150, 200, 250, 300, 350, 400], "Ru in a cycle": [0, 0, 0, 0.081, 3.0, 2.8, 3.3], "Ru from the precursor alone, with no sink for its carbon": [0, 0, 0, 0, 0, 0, 0], "Ru from the precursor alone, if its residues can form solids, and its carbon graphite, with no barrier": [0, 0, 0, 0, 5.0, 80, 2200], "C left in broken ligands by its first dose": [15, 14, 15, 15, 15, 16, 16], "at_250_°C_where_the_cycles_give_no_growth": {"left_on_each_nm2": {"O*": 12, "CCHC*": 3.8, "CH2CC*": 0.56, "CCHCHCCHC*": 0.24}, "most_limiting_step": "OH* + C* → COH*, in the dose and purge of H2O. Its barrier on the bare face is 1.40 eV. Made ten times faster both ways, it raises the growth a few cycles later from 0.081 to 1.6, the most of 33 tried that pile up no residue. Over the last 20 of 200 more cycles the mean growth is 1.6 with that haste, and 0.081 without."}}, "RPBE": {"outcomes": {"50 to 650 °C": "no growth of Ru"}, "°C": [100, 150, 200, 250, 300, 350, 400], "Ru in a cycle": [0, 0, 0, 0, 0, 0, 0.005], "Ru from the precursor alone, with no sink for its carbon": [0, 0, 0, 0, 0, 0, 0], "Ru from the precursor alone, if its residues can form solids, and its carbon graphite, with no barrier": [0, 0, 0, 0, 0, 0, 0], "C left in broken ligands by its first dose": [0, 0, 0, 0, 0.012, 0.025, 0.049], "at_400_°C_where_the_cycles_give_no_growth": {"left_on_each_nm2": {"O*": 11}, "most_limiting_step": "Ru(C6H6)(tmm)* → Ru(CH2C(CH)CH2)(C6H6)* + H*, in the dose and purge of Ru(C6H6)(tmm). Its barrier on the bare face is 0.40 eV. Made ten times faster both ways, it raises the growth a few cycles later from 0.005 to 0.049, the most of 34 tried that pile up no residue. Over the last 20 of 200 more cycles the mean growth is 0.049 with that haste, and 0.005 without."}}, "rev-vdW-DF2, if every adsorbate crowds every other": {"50 to 325 °C": "no growth of Ru, with solid C favoured", "350 to 400 °C": "no growth of Ru, with solid RuO2 favoured", "425 to 475 °C": "no growth of Ru, with solid C favoured", "500 to 575 °C": "no growth of Ru, with solid RuO2 favoured", "600 to 650 °C": "no growth of Ru"}}, "one_simulated_cycle": {"about": "Cycle 4 of rev-vdW-DF2's simulation at 350 °C, on each nm². Only the largest amounts are given.", "doses": [{"dose": "Ru(C6H6)(tmm)", "gases_given_off_less_taken_up": {"H2(g)": 10, "Ru(C6H6)(tmm)(g)": -3.4, "C6H6(g)": 2.6, "CO2(g)": 2.4, "CO(g)": 2.4, "H2O(g)": 0.23}, "left_after_its_purge": {"O*": 6.4, "CCHC*": 4.1, "C*": 0.83, "CCHCHC*": 0.065}}, {"dose": "H2O", "gases_given_off_less_taken_up": {"H2(g)": 36, "H2O(g)": -34, "CO2(g)": 13, "CO(g)": 0.53}, "left_after_its_purge": {"O*": 14}}]}, "simulated_window_up_to_400_°C": {"rev-vdW-DF2": "300 to 400 °C", "r²SCAN+rVV10": "325 to 400 °C", "optB88-vdW": "300 to 400 °C", "RPBE": "none", "agreement": "The functionals disagree on whether there is one.", "rev-vdW-DF2, if every adsorbate crowds every other": "none", "what the precursor's own deposition leaves of each window if its carbon can also become graphite with no barrier": {"rev-vdW-DF2": "none", "r²SCAN+rVV10": "none", "optB88-vdW": "none"}, "caveat": "Within rev-vdW-DF2's window, a long dose of the precursor by itself favours solid C. It might go on decomposing on that solid, which the model can't show, so a real window may end far lower.", "solids_within_a_cycle": "At 350 °C rev-vdW-DF2 favours solid C after Ru(C6H6)(tmm), by 0.70 eV an atom; and RuO2 after H2O, by 0.19 eV an atom. The model keeps such atoms on top, for another dose to remove, so a real film may be less pure, or that solid.", "self-limited growth, without the window's other conditions": {"rev-vdW-DF2": "250 to 400 °C", "r²SCAN+rVV10": "275 to 400 °C", "optB88-vdW": "275 to 400 °C", "RPBE": "none"}}}